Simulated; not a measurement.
{"formula": "MgSiO3", "space_group": "Pbcn", "property": "infrared spectrum", "method": {"name": "r²SCAN, from the harmonic vibrations at Γ and the Born charges", "program": "dft", "known_error": "In our tests of r²SCAN on 200 measured infrared and Raman lines of 41 crystals, half of the frequencies were within 1.6% and nine in ten within 7%, soft ones worst, but no intensity was compared with a measurement."}, "notes": ["By symmetry, the optical modes are 14Ag + 16B1g + 14B2g + 16B3g, seen in Raman spectra alone; 15B1u + 13B2u + 15B3u, seen in infrared spectra alone; and 14Au, seen in neither.", "Only a few kinds of bond are examined in naming a mode's motion, so it may also stretch others.", "The lines are at their harmonic, transverse frequencies. Stability away from Γ wasn't calculated. Intensities are areas, averaged over directions and for a mole of the formula as it's written. A relative one has the largest as 100, and is null where symmetry forbids the line. Brackets give the direction of the field that is absorbed. Only the main shares of the kinetic energy are given.", "The remaining notes are on the crystal's structure and ground state.", "A real form can lie above another if it is made at high pressure or temperature. DFT can also misrank two forms, as r²SCAN puts rutile above anatase, and hcp Co above bcc.", "The gap in r²SCAN is typically 20 to 30% too narrow, by our tests."], "caution": "Some of these results are doubtful; see the notes after them.", "values": {"infrared_active_lines": 43, "strongest_line_cm-1": 951, "its_intensity_km_per_mol": 433, "total_intensity_km_per_mol": 3406, "highest_polar_longitudinal_frequency_cm-1": 1148, "lines": [{"frequency_cm-1": 78, "symmetry": "B3g", "relative_intensity": null, "raman_active": true, "kinetic_energy": "O 63%, Si 25%"}, {"frequency_cm-1": 110, "symmetry": "Ag", "relative_intensity": null, "raman_active": true, "kinetic_energy": "O 68%, Si 31%"}, {"frequency_cm-1": 113, "symmetry": "B3u (∥ a)", "relative_intensity": 0, "raman_active": false, "kinetic_energy": "O 76%, Si 17%"}, {"frequency_cm-1": 120, "symmetry": "B1u (∥ c)", "relative_intensity": 0, "raman_active": false, "kinetic_energy": "O 89%"}, {"frequency_cm-1": 126, "symmetry": "B2g", "relative_intensity": null, "raman_active": true, "kinetic_energy": "O 75%, Si 25%"}, {"frequency_cm-1": 138, "symmetry": "B1g", "relative_intensity": null, "raman_active": true, "kinetic_energy": "O 66%, Si 32%"}, {"frequency_cm-1": 145, "symmetry": "Au", "relative_intensity": null, "raman_active": false, "kinetic_energy": "O 57%, Si 28%, Mg 15%"}, {"frequency_cm-1": 150, "symmetry": "B3u (∥ a)", "relative_intensity": 0, "raman_active": false, "kinetic_energy": "O 48%, Mg 27%, Si 25%"}, {"frequency_cm-1": 174, "symmetry": "B1u (∥ c)", "relative_intensity": 0, "raman_active": false, "kinetic_energy": "O 69%, Mg 23%"}, {"frequency_cm-1": 179, "symmetry": "B1g", "relative_intensity": null, "raman_active": true, "kinetic_energy": "O 53%, Mg 36%"}, {"frequency_cm-1": 191, "symmetry": "B3g", "relative_intensity": null, "raman_active": true, "kinetic_energy": "O 43%, Mg 33%, Si 24%"}, {"frequency_cm-1": 198, "symmetry": "Ag", "relative_intensity": null, "raman_active": true, "kinetic_energy": "O 47%, Mg 40%"}, {"frequency_cm-1": 201, "symmetry": "B1u (∥ c)", "relative_intensity": 0, "raman_active": false, "kinetic_energy": "O 61%, Si 30%"}, {"frequency_cm-1": 205, "symmetry": "B1g", "relative_intensity": null, "raman_active": true, "kinetic_energy": "Mg 52%, O 41%"}, {"frequency_cm-1": 205, "symmetry": "B3u (∥ a)", "relative_intensity": 1, "raman_active": false, "kinetic_energy": "Mg 58%, O 40%"}, {"frequency_cm-1": 207, "symmetry": "Au", "relative_intensity": null, "raman_active": false, "kinetic_energy": "Mg 70%, O 21%"}, {"frequency_cm-1": 207, "symmetry": "B2u (∥ b)", "relative_intensity": 13, "raman_active": false, "kinetic_energy": "O 68%, Mg 24%"}, {"frequency_cm-1": 212, "symmetry": "B3g", "relative_intensity": null, "raman_active": true, "kinetic_energy": "Mg 49%, O 48%"}, {"frequency_cm-1": 215, "symmetry": "Ag", "relative_intensity": null, "raman_active": true, "kinetic_energy": "O 61%, Si 29%"}, {"frequency_cm-1": 216, "symmetry": "B2g", "relative_intensity": null, "raman_active": true, "kinetic_energy": "O 51%, Mg 37%"}, {"frequency_cm-1": 254, "symmetry": "B3g", "relative_intensity": null, "raman_active": true, "kinetic_energy": "Mg 62%, O 30%"}, {"frequency_cm-1": 255, "symmetry": "B2g", "relative_intensity": null, "raman_active": true, "kinetic_energy": "O 72%, Si 17%"}, {"frequency_cm-1": 262, "symmetry": "B1g", "relative_intensity": null, "raman_active": true, "kinetic_energy": "Mg 70%, O 27%"}, {"frequency_cm-1": 265, "symmetry": "B1u (∥ c)", "relative_intensity": 0, "raman_active": false, "kinetic_energy": "Mg 76%, O 20%"}, {"frequency_cm-1": 268, "symmetry": "Au", "relative_intensity": null, "raman_active": false, "kinetic_energy": "O 75%, Si 24%"}, {"frequency_cm-1": 273, "symmetry": "Ag", "relative_intensity": null, "raman_active": true, "kinetic_energy": "O 44%, Mg 39%, Si 17%"}, {"frequency_cm-1": 277, "symmetry": "B2g", "relative_intensity": null, "raman_active": true, "kinetic_energy": "O 61%, Si 29%"}, {"frequency_cm-1": 280, "symmetry": "B3u (∥ a)", "relative_intensity": 0, "raman_active": false, "kinetic_energy": "O 84%"}, {"frequency_cm-1": 282, "symmetry": "B2u (∥ b)", "relative_intensity": 17, "raman_active": false, "kinetic_energy": "Mg 57%, O 33%"}, {"frequency_cm-1": 287, "symmetry": "B1g", "relative_intensity": null, "raman_active": true, "kinetic_energy": "O 68%, Mg 23%"}, {"frequency_cm-1": 289, "symmetry": "B2g", "relative_intensity": null, "raman_active": true, "kinetic_energy": "Mg 49%, O 31%, Si 20%"}, {"frequency_cm-1": 296, "symmetry": "B3u (∥ a)", "relative_intensity": 4, "raman_active": false, "kinetic_energy": "Mg 52%, O 34%"}, {"frequency_cm-1": 300, "symmetry": "B3g", "relative_intensity": null, "raman_active": true, "kinetic_energy": "O 58%, Mg 40%"}, {"frequency_cm-1": 310, "symmetry": "Ag", "relative_intensity": null, "raman_active": true, "kinetic_energy": "Mg 51%, O 46%"}, {"frequency_cm-1": 315, "symmetry": "Au", "relative_intensity": null, "raman_active": false, "kinetic_energy": "O 45%, Mg 43%"}, {"frequency_cm-1": 315, "symmetry": "B2g", "relative_intensity": null, "raman_active": true, "kinetic_energy": "O 51%, Mg 43%"}, {"frequency_cm-1": 321, "symmetry": "B1u (∥ c)", "relative_intensity": 5, "raman_active": false, "kinetic_energy": "Mg 49%, O 38%"}, {"frequency_cm-1": 328, "symmetry": "B2u (∥ b)", "relative_intensity": 0, "raman_active": false, "kinetic_energy": "O 90%"}, {"frequency_cm-1": 332, "symmetry": "B3u (∥ a)", "relative_intensity": 51, "raman_active": false, "kinetic_energy": "O 49%, Mg 45%"}, {"frequency_cm-1": 333, "symmetry": "Ag", "relative_intensity": null, "raman_active": true, "kinetic_energy": "O 65%, Mg 29%"}, {"frequency_cm-1": 334, "symmetry": "B1u (∥ c)", "relative_intensity": 1, "raman_active": false, "kinetic_energy": "Mg 49%, O 35%, Si 16%"}, {"frequency_cm-1": 336, "symmetry": "B1g", "relative_intensity": null, "raman_active": true, "kinetic_energy": "Mg 56%, O 43%"}, {"frequency_cm-1": 337, "symmetry": "Au", "relative_intensity": null, "raman_active": false, "kinetic_energy": "O 66%, Mg 29%"}, {"frequency_cm-1": 340, "symmetry": "B2u (∥ b)", "relative_intensity": 15, "raman_active": false, "kinetic_energy": "Mg 69%, O 26%"}, {"frequency_cm-1": 345, "symmetry": "B3g", "relative_intensity": null, "raman_active": true, "kinetic_energy": "O 59%, Mg 40%"}, {"frequency_cm-1": 371, "symmetry": "B3u (∥ a)", "relative_intensity": 11, "raman_active": false, "kinetic_energy": "O 65%, Mg 27%"}, {"frequency_cm-1": 372, "symmetry": "Au", "relative_intensity": null, "raman_active": false, "kinetic_energy": "O 78%, Mg 16%"}, {"frequency_cm-1": 373, "symmetry": "B1g", "relative_intensity": null, "raman_active": true, "kinetic_energy": "Mg 49%, O 30%, Si 21%"}, {"frequency_cm-1": 373, "symmetry": "B1u (∥ c)", "relative_intensity": 5, "raman_active": false, "kinetic_energy": "O 51%, Mg 47%"}, {"frequency_cm-1": 378, "symmetry": "Ag", "relative_intensity": null, "raman_active": true, "kinetic_energy": "O 69%, Mg 16%, Si 15%"}, {"frequency_cm-1": 386, "symmetry": "B2g", "relative_intensity": null, "raman_active": true, "kinetic_energy": "O 96%"}, {"frequency_cm-1": 387, "symmetry": "B3g", "relative_intensity": null, "raman_active": true, "kinetic_energy": "O 83%"}, {"frequency_cm-1": 387, "symmetry": "B2u (∥ b)", "relative_intensity": 4, "raman_active": false, "kinetic_energy": "O 90%"}, {"frequency_cm-1": 389, "symmetry": "B1g", "relative_intensity": null, "raman_active": true, "kinetic_energy": "O 84%"}, {"frequency_cm-1": 399, "symmetry": "B3u (∥ a)", "relative_intensity": 0, "raman_active": false, "kinetic_energy": "Mg 80%"}, {"frequency_cm-1": 409, "symmetry": "Au", "relative_intensity": null, "raman_active": false, "kinetic_energy": "O 88%"}, {"frequency_cm-1": 415, "symmetry": "B2u (∥ b)", "relative_intensity": 0, "raman_active": false, "kinetic_energy": "O 58%, Si 37%"}, {"frequency_cm-1": 420, "symmetry": "B3g", "relative_intensity": null, "raman_active": true, "kinetic_energy": "Mg 48%, O 31%, Si 21%"}, {"frequency_cm-1": 426, "symmetry": "B1u (∥ c)", "relative_intensity": 0, "raman_active": false, "kinetic_energy": "Mg 54%, O 36%"}, {"frequency_cm-1": 432, "symmetry": "B3u (∥ a)", "relative_intensity": 12, "raman_active": false, "kinetic_energy": "O 59%, Mg 41%"}, {"frequency_cm-1": 433, "symmetry": "B1g", "relative_intensity": null, "raman_active": true, "kinetic_energy": "O 56%, Mg 37%"}, {"frequency_cm-1": 435, "symmetry": "Ag", "relative_intensity": null, "raman_active": true, "kinetic_energy": "O 96%"}, {"frequency_cm-1": 441, "symmetry": "B2g", "relative_intensity": null, "raman_active": true, "kinetic_energy": "Mg 37%, O 37%, Si 26%"}, {"frequency_cm-1": 445, "symmetry": "B3g", "relative_intensity": null, "raman_active": true, "kinetic_energy": "O 48%, Mg 44%"}, {"frequency_cm-1": 452, "symmetry": "B1u (∥ c)", "relative_intensity": 30, "raman_active": false, "kinetic_energy": "O 73%, Mg 23%"}, {"frequency_cm-1": 462, "symmetry": "B2u (∥ b)", "relative_intensity": 49, "raman_active": false, "kinetic_energy": "O 78%, Si 18%"}, {"frequency_cm-1": 466, "symmetry": "B3g", "relative_intensity": null, "raman_active": true, "kinetic_energy": "O 56%, Mg 30%"}, {"frequency_cm-1": 468, "symmetry": "Ag", "relative_intensity": null, "raman_active": true, "kinetic_energy": "O 75%, Si 24%"}, {"frequency_cm-1": 469, "symmetry": "Au", "relative_intensity": null, "raman_active": false, "kinetic_energy": "O 62%, Si 32%"}, {"frequency_cm-1": 482, "symmetry": "B3g", "relative_intensity": null, "raman_active": true, "kinetic_energy": "O 52%, Si 26%, Mg 22%"}, {"frequency_cm-1": 483, "symmetry": "B1u (∥ c)", "relative_intensity": 97, "raman_active": false, "kinetic_energy": "O 68%, Si 16%, Mg 15%"}, {"frequency_cm-1": 487, "symmetry": "B2u (∥ b)", "relative_intensity": 7, "raman_active": false, "kinetic_energy": "O 61%, Si 32%"}, {"frequency_cm-1": 496, "symmetry": "B1g", "relative_intensity": null, "raman_active": true, "kinetic_energy": "O 39%, Mg 38%, Si 22%"}, {"frequency_cm-1": 510, "symmetry": "B1g", "relative_intensity": null, "raman_active": true, "kinetic_energy": "O 87%"}, {"frequency_cm-1": 514, "symmetry": "B3u (∥ a)", "relative_intensity": 3, "raman_active": false, "kinetic_energy": "O 77%, Si 15%"}, {"frequency_cm-1": 518, "symmetry": "Au", "relative_intensity": null, "raman_active": false, "kinetic_energy": "O 93%"}, {"frequency_cm-1": 527, "symmetry": "B3g", "relative_intensity": null, "raman_active": true, "kinetic_energy": "O 85%"}, {"frequency_cm-1": 527, "symmetry": "B2g", "relative_intensity": null, "raman_active": true, "kinetic_energy": "O 84%"}, {"frequency_cm-1": 538, "symmetry": "B2u (∥ b)", "relative_intensity": 4, "raman_active": false, "kinetic_energy": "O 98%"}, {"frequency_cm-1": 538, "symmetry": "B2g", "relative_intensity": null, "raman_active": true, "kinetic_energy": "O 62%, Si 35%"}, {"frequency_cm-1": 542, "symmetry": "B1u (∥ c)", "relative_intensity": 7, "raman_active": false, "kinetic_energy": "O 51%, Si 38%"}, {"frequency_cm-1": 544, "symmetry": "B3u (∥ a)", "relative_intensity": 11, "raman_active": false, "kinetic_energy": "O 44%, Si 42%"}, {"frequency_cm-1": 549, "symmetry": "Ag", "relative_intensity": null, "raman_active": true, "kinetic_energy": "O 52%, Si 40%"}, {"frequency_cm-1": 567, "symmetry": "B1g", "relative_intensity": null, "raman_active": true, "kinetic_energy": "O 68%, Si 21%"}, {"frequency_cm-1": 570, "symmetry": "Au", "relative_intensity": null, "raman_active": false, "kinetic_energy": "O 73%, Si 18%"}, {"frequency_cm-1": 636, "symmetry": "B3u (∥ a)", "relative_intensity": 6, "raman_active": false, "kinetic_energy": "O 59%, Si 33%"}, {"frequency_cm-1": 663, "symmetry": "B1u (∥ c)", "relative_intensity": 7, "raman_active": false, "kinetic_energy": "O 48%, Si 38%"}, {"frequency_cm-1": 667, "symmetry": "B2g", "relative_intensity": null, "raman_active": true, "kinetic_energy": "O 76%, Si 24%"}, {"frequency_cm-1": 670, "symmetry": "Ag", "relative_intensity": null, "raman_active": true, "kinetic_energy": "O 70%, Si 27%"}, {"frequency_cm-1": 714, "symmetry": "B1g", "relative_intensity": null, "raman_active": true, "kinetic_energy": "Si 83%, O 15%", "motion": "stretches Si–O"}, {"frequency_cm-1": 729, "symmetry": "B3g", "relative_intensity": null, "raman_active": true, "kinetic_energy": "Si 82%, O 17%", "motion": "stretches Si–O"}, {"frequency_cm-1": 746, "symmetry": "Au", "relative_intensity": null, "raman_active": false, "kinetic_energy": "Si 78%, O 21%", "motion": "stretches Si–O"}, {"frequency_cm-1": 760, "symmetry": "B2u (∥ b)", "relative_intensity": 0, "raman_active": false, "kinetic_energy": "Si 78%, O 22%", "motion": "stretches Si–O"}, {"frequency_cm-1": 898, "symmetry": "B1g", "relative_intensity": null, "raman_active": true, "kinetic_energy": "O 79%, Si 21%", "motion": "stretches Si–O"}, {"frequency_cm-1": 899, "symmetry": "B2u (∥ b)", "relative_intensity": 48, "raman_active": false, "kinetic_energy": "O 79%, Si 20%", "motion": "stretches Si–O"}, {"frequency_cm-1": 920, "symmetry": "B3g", "relative_intensity": null, "raman_active": true, "kinetic_energy": "O 80%, Si 20%", "motion": "stretches Si–O"}, {"frequency_cm-1": 929, "symmetry": "Au", "relative_intensity": null, "raman_active": false, "kinetic_energy": "O 81%, Si 19%", "motion": "stretches Si–O"}, {"frequency_cm-1": 936, "symmetry": "B1u (∥ c)", "relative_intensity": 93, "raman_active": false, "kinetic_energy": "O 79%, Si 21%", "motion": "stretches Si–O"}, {"frequency_cm-1": 939, "symmetry": "Ag", "relative_intensity": null, "raman_active": true, "kinetic_energy": "O 79%, Si 21%", "motion": "stretches Si–O"}, {"frequency_cm-1": 942, "symmetry": "B3u (∥ a)", "relative_intensity": 4, "raman_active": false, "kinetic_energy": "O 79%, Si 21%", "motion": "stretches Si–O"}, {"frequency_cm-1": 943, "symmetry": "B2g", "relative_intensity": null, "raman_active": true, "kinetic_energy": "O 79%, Si 21%", "motion": "stretches Si–O"}, {"frequency_cm-1": 951, "symmetry": "B3u (∥ a)", "relative_intensity": 100, "raman_active": false, "kinetic_energy": "O 64%, Si 35%", "motion": "stretches Si–O"}, {"frequency_cm-1": 952, "symmetry": "B1u (∥ c)", "relative_intensity": 31, "raman_active": false, "kinetic_energy": "O 71%, Si 28%", "motion": "stretches Si–O"}, {"frequency_cm-1": 1012, "symmetry": "B3g", "relative_intensity": null, "raman_active": true, "kinetic_energy": "O 72%, Si 28%", "motion": "stretches Si–O"}, {"frequency_cm-1": 1012, "symmetry": "Ag", "relative_intensity": null, "raman_active": true, "kinetic_energy": "O 64%, Si 35%", "motion": "stretches Si–O"}, {"frequency_cm-1": 1013, "symmetry": "B2g", "relative_intensity": null, "raman_active": true, "kinetic_energy": "O 67%, Si 32%", "motion": "stretches Si–O"}, {"frequency_cm-1": 1013, "symmetry": "B2u (∥ b)", "relative_intensity": 45, "raman_active": false, "kinetic_energy": "O 89%", "motion": "stretches Si–O"}, {"frequency_cm-1": 1029, "symmetry": "B1g", "relative_intensity": null, "raman_active": true, "kinetic_energy": "O 85%", "motion": "stretches Si–O"}, {"frequency_cm-1": 1031, "symmetry": "B3g", "relative_intensity": null, "raman_active": true, "kinetic_energy": "O 74%, Si 25%", "motion": "stretches Si–O"}, {"frequency_cm-1": 1033, "symmetry": "Au", "relative_intensity": null, "raman_active": false, "kinetic_energy": "O 78%, Si 22%", "motion": "stretches Si–O"}, {"frequency_cm-1": 1041, "symmetry": "Ag", "relative_intensity": null, "raman_active": true, "kinetic_energy": "O 65%, Si 35%", "motion": "stretches Si–O"}, {"frequency_cm-1": 1047, "symmetry": "B1u (∥ c)", "relative_intensity": 5, "raman_active": false, "kinetic_energy": "O 63%, Si 37%", "motion": "stretches Si–O"}, {"frequency_cm-1": 1056, "symmetry": "B1g", "relative_intensity": null, "raman_active": true, "kinetic_energy": "O 60%, Si 40%", "motion": "stretches Si–O"}, {"frequency_cm-1": 1059, "symmetry": "B3u (∥ a)", "relative_intensity": 47, "raman_active": false, "kinetic_energy": "O 61%, Si 39%", "motion": "stretches Si–O"}, {"frequency_cm-1": 1062, "symmetry": "Au", "relative_intensity": null, "raman_active": false, "kinetic_energy": "O 63%, Si 37%", "motion": "stretches Si–O"}, {"frequency_cm-1": 1077, "symmetry": "B2u (∥ b)", "relative_intensity": 50, "raman_active": false, "kinetic_energy": "O 61%, Si 39%", "motion": "stretches Si–O"}, {"frequency_cm-1": 1158, "symmetry": "B2g", "relative_intensity": null, "raman_active": true, "kinetic_energy": "O 57%, Si 42%", "motion": "stretches Si–O"}]}, "structure": {"cell": {"a": 9.264, "b": 8.726, "c": 5.318}, "sites": [["Mg", "4c", 0, 0.0962, 0.25], ["Mg", "4c", 0, 0.7372, 0.25], ["Si", "8d", 0.2078, 0.4088, 0.0663], ["O", "8d", 0.1181, 0.0939, 0.5783], ["O", "8d", 0.123, 0.2502, 0.0696], ["O", "8d", 0.1505, 0.4753, 0.79]], "relaxed_in": "r²SCAN", "starting_structure": "a measured one from the Crystallography Open Database"}, "ground_state": {"method": "r²SCAN", "program": "dft", "energy_above_hull_meV_per_atom": 6, "magnetic_order": "none"}, "notes_on_the_results": {"notes": ["The second strongest line, at 483 cm⁻¹, is 97% as strong as the strongest, so a small error could make them change places.", "The Born charges, as means over directions and each element's atoms, are 2.12 for Mg, 3.15 for Si and −1.75 for O. A line's dipole needn't follow from the mean Born charges, since their principal values run from −2.79 to −1.14 for O.", "The remaining notes are on the crystal's structure and ground state.", "The crystal lies 6 meV per atom above another structure of this formula, a measured one (COD 1548551) in space group P2_1/c."]}, "run_times": {"this_property": ["r²SCAN DFPT Γ-point phonons, permittivity and Born charges with their ground state (40 atoms, 24 k-points, further k-points of its own for the field's response): 2.0 min on 16 vCPUs (AMD EPYC)."]}}